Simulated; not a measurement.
{"formula": "ZnSnSbAs", "space_group": "Cc", "property": "spin–orbit splittings at the band edges", "method": {"name": "r²SCAN with spin–orbit coupling", "program": "dft", "known_error": "In our tests on 11 semiconductors with no atom heavier than tellurium, r²SCAN's split-off energies were typically 5% under the measured ones (in Carrier and Wei, arXiv:cond-mat/0403409), while its gaps are usually too narrow, and its spin splittings have had only one test against measurement (Sakano et al., arXiv:1205.3005)."}, "notes": ["The bands, and so the gap, were made self-consistent with spin–orbit coupling, with no atom moved.", "Coordinates of k are in the reciprocal axes of the conventional cell.", "The remaining notes are on the crystal's structure and ground state.", "The ground state's two gaps alone don't show whether spin–orbit coupling has inverted the bands.", "With spin–orbit coupling a gap in r²SCAN+rVV10 is usually too narrow, unless the bands are inverted, so it needn't be nearer the real one than the gap without."], "caution": "Some of these results are doubtful; see the notes after them.", "structure": {"cell": {"a": 8.575, "b": 8.575, "c": 7.416, "beta": 125.16}, "sites": [["Zn", "4a", 0, 0.1394, 0], ["Sn", "4a", 0.0248, 0.3851, 0.5001], ["Sb", "4a", 0.1249, 0.1114, 0.7506], ["As", "4a", 0.1498, 0.3632, 0.2495]], "relaxed_in": "r²SCAN+rVV10", "starting_structure": "a calculated one from the Open Quantum Materials Database"}, "values": {"r²SCAN_gap_without_the_coupling_eV": 0.19, "r²SCAN_gap_with_the_coupling_eV": 0.08, "valence_top_at": "near k = (0, 0.01, 0)", "conduction_bottom_at": "Γ", "valence_spin_splitting_meV": 38, "valence_spin_splitting_coefficient_α_eV_Å": 2.5, "conduction_spin_splitting_meV": 24, "conduction_spin_splitting_coefficient_α_eV_Å": 3.0}, "ground_state": {"method": "r²SCAN+rVV10", "program": "dft", "energy_above_hull_meV_per_atom": 12, "magnetic_order": "none"}, "notes_on_the_results": {"notes": ["In so narrow a gap the coupling may have inverted the bands, which this calculation doesn't check.", "r²SCAN's gap with the coupling, 0.08 eV, is well under HSE06's with spin–orbit coupling, 0.37, which can make the spin splittings many times too large.", "Without the coupling, the valence edge at Γ has three levels within 198 meV. With it, the second pair of levels there lies 113 meV lower than the first, and the third 559 meV lower. The closest fit to one threefold level has a split-off energy of 483 meV. That doesn't count as a value, since the coupling may have carried them past the other edge.", "Without the coupling, the conduction edge isn't a threefold level that lies clear of the other bands, so it gets no split-off energy.", "Spins at the valence edge: the band's two branches lie 38 meV apart. The edge lies 0.010 Å⁻¹ from Γ, where time reversal makes them meet, and 15 meV higher than the band there. Near Γ they part by 2αk, with a linear coefficient α of 2.55 eV Å along [0 1 0], 2.39 roughly along [1 0 3], and next to nothing at right angles to both. The spins mix Rashba's pattern with Dresselhaus's. Their component along any one axis makes up at most 64% of their squared length, with each direction of k weighted by its splitting squared. But the spin–orbit field that splits the branches keeps less to one axis than the spins do, since they follow it more fully along some axes than along others. The field's share, which is the largest α² over the sum of α² along α's three principal axes, is 53%, and counts as the overall share.", "Spins at the conduction edge: the band's two branches lie 24 meV apart. The edge lies 0.005 Å⁻¹ from Γ, where time reversal makes them meet, and 7.3 meV lower than the band there. Near Γ they part by 2αk, with a linear coefficient α of 2.99 eV Å roughly along [1 0 3], 2.27 along [0 1 0], and next to nothing at right angles to both. The spins mix Rashba's pattern with Dresselhaus's. Their component along any one axis makes up at most 66% of their squared length, with each direction of k weighted by its splitting squared.", "The remaining notes are on the crystal's structure and ground state.", "In r²SCAN+rVV10, a gap as narrow as this crystal's is often half the real one, or less."]}, "run_times": {"this_property": ["r²SCAN single point, 2 runs (8 atoms): 12 s (45 k-points) and 41 s (180 k-points) on 4 vCPUs (AMD EPYC).", "r²SCAN single point with band energies (8 atoms, 5×5×5 k-mesh, bands at 194 k-points): 33 s on 16 vCPUs (AMD EPYC).", "r²SCAN single point with band energies, 2 runs (8 atoms, 5×5×5 k-mesh): 26 s (bands at 5 k-points) and 28 s (bands at 20 k-points) on 4 vCPUs (AMD EPYC).", "r²SCAN+SOC single point with band energies (8 atoms, 75 k-points, with a search for the band edges): 2.4 min on 16 vCPUs (AMD EPYC).", "Together these used 55 vCPU-minutes."]}}